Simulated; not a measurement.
{"formula": "LaNi2In", "space_group": "Pmma", "property": "optical response and colour of a metal", "method": {"name": "r²SCAN", "program": "dft", "known_error": "In our tests on 21 metals, its reflectance near 633 nm missed the measured one by 4 percentage points in the median, but by 19 to 28 in copper, TiN and AuAl₂, and in an earlier test by 38 in VN."}, "notes": ["The spectrum is that of independent particles, without local fields or spin–orbit coupling. The free electrons' damping isn't calculated, but taken as 0.1 eV. The transitions between bands are smeared by 0.1 eV, and their lifetimes, which would smooth peaks and dips, are left out.", "A reflectance is a flat surface's at normal incidence, and the colour is that of its mirror reflection in daylight. They and ε are means over polarisations. The film is free-standing and has that mean ε, and the sunlight is AM1.5G. The sphere is far smaller than the wavelength, and a value for a range is a mean over photon energy.", "r²SCAN misplaces the f levels of La, so the transitions from or to them are unreliable.", "The lowest plasmon is taken as the first energy at which ε₁ rises through zero with an ε₂ under 2, or under 5 if that zero is sharp. The strongest peak of energy loss can lie far higher. Over 8 eV ε₁ often grazes zero, so the plasmon can be many eV wide, and another zero could have counted. Its energy hasn't been tested against measurement."], "values": {"unscreened_plasma_energy_of_free_electrons_eV": 3.6, "least_unscreened_plasma_energy_over_polarisations_eV": 3.26, "polarisation_of_plasmon_and_onset": "along b", "lowest_plasmon_eV": 12.11, "interband_onset_eV": null, "reflectance_percent": {"450 nm": 52, "550 nm": 54, "633 nm": 53, "650 nm": 53}, "permittivity_at_633_nm": {"ε1": -0.96, "ε2": 17}, "interband_ε2": {"0.5 eV": 74, "0.75 eV": 58, "1 eV": 39, "1.25 eV": 32, "1.5 eV": 22, "2 eV": 17, "3 eV": 11, "5 eV": 6.5}, "plasmonic_quality_−ε1/ε2_at_633_nm": 0.06, "colour_CIELAB": {"L*": 79, "a*": -2, "b*": 1, "C*": 3}, "sunlight_absorbed_by_an_opaque_piece_percent": 39, "daylight_through_a_10_nm_film_percent": 25, "width_of_hyperbolic_range_eV": 0.0, "absorption_of_a_small_sphere_in_water_um2_per_um3": {"400 to 700 nm": 18, "700 to 1350 nm": 5.5}, "mean_interband_ε2_from_800_to_2500_nm": 43}, "structure": {"cell": {"a": 5.264, "b": 4.108, "c": 7.153}, "sites": [["La", "2e", 0.25, 0, 0.2719], ["Ni", "2b", 0, 0.5, 0], ["Ni", "2e", 0.25, 0, 0.8942], ["In", "2f", 0.25, 0.5, 0.6645]], "relaxed_in": "r²SCAN", "starting_structure": "a calculated one from the Materials Project"}, "ground_state": {"method": "r²SCAN", "program": "dft", "energy_above_hull_meV_per_atom": 4, "magnetic_order": "none"}, "notes_on_the_results": {"notes": ["The free electrons' plasma energy is 3.60 eV (3.7 along a, 3.8 along b and 3.3 along c). The plasmon is given for light polarised along b, where the crystal conducts best. With the transitions between bands, the lowest plasmon lies at 12.11 eV, where that polarisation's ε₁ rises through zero and ε₂, with the free electrons' part, is 0.83.", "For light polarised along b, the ε₂ of the transitions between bands is already over 1 at 0.3 eV, the lowest energy that is looked at, so no onset is given. A clear window, in which it stays under 1 just above the plasmon, is looked for only where the plasmon lies under 5 eV.", "At 633 nm, by axis, ε is −1.9 + 17i along a, −3.7 + 16i along b and 2.7 + 18i along c. Depending on the polarisation, it reflects 54% along a, 55% along b and 49% along c, a contrast of 5 points by the unrounded values.", "The absorption of a small sphere of it in water has no strong, clear peak between 0.5 and 5 eV, but rises to 84 μm² per μm³ by 5 eV. The sphere's plasmon needs ε₁ near −3.5 and a small ε₂.", "From 1.79 eV to 2.40 eV, ε₁ is negative for one polarisation and positive for another. But to count as hyperbolic it has to be larger in size than ε₂ in both, and no such range is 0.05 eV wide. Within that stretch it comes nearest at 2.15 eV, where ε is −2.8 + 18i along a, −3.4 + 15i along b and 4.5 + 21i along c."]}, "run_times": {"this_property": ["r²SCAN single point with independent-particle optics (8 atoms, 378 k-points, 90 empty bands): 24 min on 4 vCPUs (AMD EPYC)."]}}